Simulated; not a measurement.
{"formula": "Sr2CuAu3Zn4", "space_group": "P-4m2", "property": "plasma frequency and Fermi velocity", "method": {"name": "r²SCAN", "program": "The DFT code and BoltzTraP2 26.3.1", "known_error": "In our tests on 28 metals, its plasma frequencies missed the measured ones by 13% in the median and were mostly too high, most of all in the magnets Fe and FeSn, at 1.7 and 2.6 times the measured."}, "notes": ["BoltzTraP2 interpolated the bands from 252 irreducible k-points. The sums over the Fermi surface are at 300 K, without spin–orbit coupling. The plasma frequency is Drude's, unscreened. All electrons are taken to have one mean free path λ, which isn't calculated. Correlations that make electrons heavier are left out."], "structure": {"cell": {"a": 4.512, "c": 10.148}, "sites": [["Sr", "2g", 0, 0.5, 0.243], ["Cu", "1a", 0, 0, 0], ["Au", "1b", 0.5, 0.5, 0], ["Au", "2g", 0, 0.5, 0.632], ["Zn", "1c", 0.5, 0.5, 0.5], ["Zn", "1d", 0, 0, 0.5], ["Zn", "2g", 0, 0.5, 0.8853]], "relaxed_in": "r²SCAN", "starting_structure": "a calculated one from the Alexandria database"}, "values": {"plasma_frequency_eV": 5.34, "rms_fermi_velocity_1e5_m_per_s": 7.47, "resistivity_times_mean_free_path_1e-16_ohm_m2": 13.6, "lowest_plasma_frequency_eV": 4.21, "highest_plasma_frequency_eV": 5.82, "resistivity_times_mean_free_path_along_best_axis_1e-16_ohm_m2": 11.3, "resistivity_times_mean_free_path_along_worst_axis_1e-16_ohm_m2": 23.1}, "ground_state": {"method": "r²SCAN", "program": "dft", "energy_above_hull_meV_per_atom": 35, "magnetic_order": "none"}, "notes_on_the_results": {"notes": ["The plasma frequency is 5.82 eV in the ab plane and 4.21 along c, with a root mean square of 5.34. On their own k-mesh, these sums have 0.40 states per eV and atom at the Fermi level.", "The resistivity times λ is 11.3 × 10⁻¹⁶ Ω m² in the ab plane and 23.1 along c, with a harmonic mean of 13.6."]}, "run_times": {"this_property": ["r²SCAN single point with band energies (10 atoms, 216 k-points, bands at 50 k-points): 32 s on 4 vCPUs (AMD EPYC).", "r²SCAN single point with band energies, 4 runs (10 atoms, 216 k-points): from 16 s (bands at 105 k-points) to 47 s (bands at 320 k-points) on 16 vCPUs (AMD EPYC), summing to 2.1 min.", "BoltzTraP2, band interpolation and Boltzmann transport, 3 runs (10 atoms, 10 bands): from 10 s (50 irreducible k-points) to 10 s (252 irreducible k-points) on 4 vCPUs (Intel Xeon), summing to 30 s.", "Together these used 37 vCPU-minutes."]}}